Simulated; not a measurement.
{"formula": "Ba5BiI5", "space_group": "C2/m", "property": "plasma frequency and Fermi velocity", "method": {"name": "r²SCAN+rVV10", "program": "The DFT code and BoltzTraP2 26.3.1", "known_error": "In our tests on 28 metals, its plasma frequencies missed the measured ones by 13% in the median and were mostly too high, most of all in the magnets Fe and FeSn, at 1.7 and 2.6 times the measured."}, "notes": ["BoltzTraP2 interpolated the bands from 128 irreducible k-points. The sums over the Fermi surface are at 300 K, without spin–orbit coupling. The plasma frequency is Drude's, unscreened. All electrons are taken to have one mean free path λ, which isn't calculated. Correlations that make electrons heavier are left out."], "values": {"plasma_frequency_eV": 2.53, "rms_fermi_velocity_1e5_m_per_s": 5.23, "resistivity_times_mean_free_path_1e-16_ohm_m2": 42.0, "lowest_plasma_frequency_eV": 1.99, "highest_plasma_frequency_eV": 3.0, "resistivity_times_mean_free_path_along_best_axis_1e-16_ohm_m2": 30.7, "resistivity_times_mean_free_path_along_worst_axis_1e-16_ohm_m2": 64.6}, "structure": {"cell": {"a": 15.438, "b": 6.971, "c": 9.905, "beta": 108.68}, "sites": [["Ba", "2a", 0, 0, 0], ["Ba", "4i", 0.3342, 0, 0.1591], ["Ba", "4i", 0.3399, 0, 0.6752], ["Bi", "2b", 0, 0.5, 0], ["I", "2d", 0, 0.5, 0.5], ["I", "4i", 0.1611, 0, 0.8177], ["I", "4i", 0.1651, 0, 0.3417]], "relaxed_in": "r²SCAN+rVV10", "starting_structure": "a calculated one from the Alexandria database"}, "ground_state": {"method": "r²SCAN+rVV10", "program": "dft", "energy_above_hull_meV_per_atom": 26, "magnetic_order": "none"}, "notes_on_the_results": {"notes": ["The plasma frequency is 3.00 eV along b, 2.49 at 7° from the normal to the bc plane and 1.99 at 7° from c, with a root mean square of 2.53. On their own k-mesh, these sums have 0.41 states per eV and atom at the Fermi level.", "The resistivity times λ is 30.7 × 10⁻¹⁶ Ω m² along b, 42.8 at 7° from the normal to the bc plane and 64.6 at 7° from c, with a harmonic mean of 42.0."]}, "run_times": {"this_property": ["r²SCAN+rVV10 single point with band energies, 3 runs (11 atoms, 108 k-points): from 10 s (bands at 53 k-points) to 69 s (bands at 320 k-points) on 16 vCPUs, summing to 94 s.", "BoltzTraP2, band interpolation and Boltzmann transport, 2 runs (11 atoms, 5 bands): 2 s (53 irreducible k-points) and 3 s (128 irreducible k-points) on 4 vCPUs (Intel Xeon).", "Together these used 25 vCPU-minutes."]}}